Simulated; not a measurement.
{"formula": "C12H18N2S4", "space_group": "P2_1/c", "property": "electric field gradients and quadrupole couplings", "method": {"name": "r²SCAN+rVV10", "program": "dft", "known_error": "In our tests on 74 crystals, 83 quadrupole couplings of various elements lay typically 10% from the measured ones, and within 25% four times in five, though small ones can be far off."}, "notes": ["The gradients are for atoms at rest. Vzz is the tensor's principal value of largest size. A coupling is the size of eQVzz/h, for the isotope's tabulated quadrupole moment Q (Stone, IAEA, INDC(NDS)-0833, 2021). A site's number counts its element's sites in the structure's order.", "Our tests had no ²H, and no ¹⁴N in a molecule. Where water or a CH₃, NH₃ or NH₄ group turns, a measured coupling is an average, and can be far smaller.", "The remaining notes are on the crystal's structure and ground state.", "In a crystal of molecules, the gap in r²SCAN+rVV10 was typically 35 to 45% narrower than by G₀W₀ in our tests."], "caution": "Some of these results are doubtful; see the notes after them.", "values": {"sites": {"C1": {"Vzz_1e21_V_per_m2": 2.54, "asymmetry": 0.66}, "C2": {"Vzz_1e21_V_per_m2": 2.88, "asymmetry": 0.28}, "C3": {"Vzz_1e21_V_per_m2": 2.93, "asymmetry": 0.23}, "C4": {"Vzz_1e21_V_per_m2": -1.93, "asymmetry": 0.34}, "C5": {"Vzz_1e21_V_per_m2": 2.52, "asymmetry": 0.23}, "C6": {"Vzz_1e21_V_per_m2": 0.78, "asymmetry": 0.77}, "H1": {"Vzz_1e21_V_per_m2": 2.8, "asymmetry": 0.04, "isotope": "2H", "quadrupole_coupling_size_MHz": 0.193, "highest_NQR_line_MHz": 0.147}, "H2": {"Vzz_1e21_V_per_m2": 2.72, "asymmetry": 0.01, "isotope": "2H", "quadrupole_coupling_size_MHz": 0.188, "highest_NQR_line_MHz": 0.142}, "H3": {"Vzz_1e21_V_per_m2": 2.64, "asymmetry": 0.05, "isotope": "2H", "quadrupole_coupling_size_MHz": 0.183, "highest_NQR_line_MHz": 0.139}, "H4": {"Vzz_1e21_V_per_m2": 2.76, "asymmetry": 0.04, "isotope": "2H", "quadrupole_coupling_size_MHz": 0.19, "highest_NQR_line_MHz": 0.145}, "H5": {"Vzz_1e21_V_per_m2": 2.75, "asymmetry": 0.03, "isotope": "2H", "quadrupole_coupling_size_MHz": 0.19, "highest_NQR_line_MHz": 0.144}, "H6": {"Vzz_1e21_V_per_m2": 2.63, "asymmetry": 0.03, "isotope": "2H", "quadrupole_coupling_size_MHz": 0.182, "highest_NQR_line_MHz": 0.138}, "H7": {"Vzz_1e21_V_per_m2": 2.7, "asymmetry": 0.04, "isotope": "2H", "quadrupole_coupling_size_MHz": 0.187, "highest_NQR_line_MHz": 0.142}, "H8": {"Vzz_1e21_V_per_m2": 2.7, "asymmetry": 0.07, "isotope": "2H", "quadrupole_coupling_size_MHz": 0.186, "highest_NQR_line_MHz": 0.143}, "H9": {"Vzz_1e21_V_per_m2": 2.76, "asymmetry": 0.04, "isotope": "2H", "quadrupole_coupling_size_MHz": 0.191, "highest_NQR_line_MHz": 0.145}, "N": {"Vzz_1e21_V_per_m2": -7.28, "asymmetry": 0.23, "Vzz_axis": "at 57° to its shortest bond (to C)", "isotope": "14N", "quadrupole_coupling_size_MHz": 3.6, "highest_NQR_line_MHz": 2.91}, "S1": {"Vzz_1e21_V_per_m2": -22.4, "asymmetry": 0.8, "isotope": "33S", "quadrupole_coupling_size_MHz": 37.6, "highest_NQR_line_MHz": 20.7}, "S2": {"Vzz_1e21_V_per_m2": -21.7, "asymmetry": 0.72, "isotope": "33S", "quadrupole_coupling_size_MHz": 36.4, "highest_NQR_line_MHz": 19.7}}}, "structure": {"cell": {"a": 8.094, "b": 10.299, "c": 9.706, "beta": 119.19}, "sites": [["C", "4e", 0.051, 0.017, 0.4659], ["C", "4e", 0.2416, 0.5367, 0.0128], ["C", "4e", 0.2603, 0.0267, 0.9586], ["C", "4e", 0.2576, 0.5226, 0.7336], ["C", "4e", 0.2166, 0.1923, 0.1293], ["C", "4e", 0.3199, 0.158, 0.0388], ["H", "4e", -0.0025, 0.0884, 0.3713], ["H", "4e", 0.1085, 0.0222, 0.8775], ["H", "4e", 0.0674, 0.2132, 0.0466], ["H", "4e", 0.2921, 0.5996, 0.1161], ["H", "4e", 0.3338, 0.0028, 0.8928], ["H", "4e", 0.2887, 0.2329, 0.9493], ["H", "4e", 0.3458, 0.0398, 0.5364], ["H", "4e", 0.2751, 0.2182, 0.6964], ["H", "4e", 0.4729, 0.1595, 0.1177], ["N", "4e", 0.2176, 0.0953, 0.2387], ["S", "4e", 0.2483, 0.6402, 0.8621], ["S", "4e", 0.3228, 0.6017, 0.6047]], "relaxed_in": "r²SCAN+rVV10", "starting_structure": "a measured one from the Crystallography Open Database"}, "ground_state": {"method": "r²SCAN+rVV10", "program": "dft", "energy_above_hull_meV_per_atom": 178, "magnetic_order": "none"}, "notes_on_the_results": {"notes": ["By Löwdin's projections, N's p orbital along the axis of Vzz holds 1.56 electrons, and the two across it 1.19 each on average. These counts move charge from anions to cations, so they compare only between sites with like neighbours, and to about 0.03 electron. In our tests such counts followed large changes of a gradient, but not always those of about 10%.", "Where the asymmetry is near 1, Vzz's sign and axis say little.", "The remaining notes are on the crystal's structure and ground state.", "Its volume ends 8% smaller than in the measured structure from which it began. The calculation leaves out thermal and zero-point expansion.", "Another structure of this formula, in space group P2_1/c too, made of separate C₆H₉NS₂ molecules, lies 65 meV per atom below the crystal."]}, "run_times": {"this_property": ["r²SCAN+rVV10 single point with electric field gradients (72 atoms, 60 k-points): 33 s on 16 vCPUs (Intel Xeon).", "r²SCAN+rVV10 single point (72 atoms, 60 k-points): 29 s on 16 vCPUs (AMD EPYC).", "Together these used 17 vCPU-minutes."]}}